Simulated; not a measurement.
{"material": "Lu₃Si₅ on H-terminated diamond(111)", "family": "contacts to diamond", "design": {"semiconductor": "diamond", "face": "(111)", "contact": "Lu3Si5", "termination": "H"}, "name": "Lu₃Si₅ on H-terminated diamond(111)", "semiconductor": "diamond", "semiconductor_face": "(111)", "contact": "Lu3Si5", "contact_structure": "AlB₂ type with ordered vacancies", "contact_space_group": "P-62m", "spin": "none, so any magnetic order is left out", "terminating_element": "H", "segregated_element": null, "method": "Periodic cells of alternating semiconductor and contact, each with two interfaces and its own orientation of the contact, which takes the strain. The learned potential PET-MAD chose each cell's endings and arrangement. Our DFT code then relaxed all but the semiconductor's middle in r²SCAN (PAW, 480 eV). A barrier joins r²SCAN's Fermi level to the bulk's HSE06 band edges through the electrostatic potential in that middle, with spin–orbit coupling in the valence edge. It and the interface energy are means of the cell's two interfaces. The interface energy is against the bulk semiconductor and the strained contact, whose strain energy is the learned potential's, at the chemical potentials given, which are in the middle of any range that is left free, and against the pure element for any added atoms. That with no reservoir has each cell at the potentials that favour it least, of those that the two crystals allow. A relaxation has settled once its forces are under 0.12 eV/Å and the next step promises under 0.03 eV, or once they are under 0.35 eV/Å and two steps have gained under 0.03 eV.", "check_against_measurements": {"summary": "This method failed its comparison with measurements on such contacts. Against published hole barriers of 38 contacts on bare or terminated diamond, it was 0.62 eV off (root mean square), and 0.31 eV too high on average. The difference between two contacts or terminations was 0.66 eV off, which ties with the 0.67 eV of predicting none. Compounds and interface energies are unchecked. That comparison came before terminated faces were made to keep their order, and a rerun of most of those cases was no better. The calculated gap is 5.30 eV, against a measured 5.47 (as quoted by Baumann and Nemanich, Journal of Applied Physics 83, 2072, 1998). So these values are this method's, and aren't known to be a real contact's.", "properties": {}}, "known_limit": "Where our DFT code holds a lanthanide's 4f shell in the core, it uses pslibrary's PAW files with an added f projector. That projector was set by agreement with VASP, so a repeat in VASP isn't wholly independent.", "notes": ["the interface energy includes the added atoms' binding, against their own gas or crystal, so it can be negative", "the 4f electrons of Lu are held in the core, as for a trivalent atom", "every interface is clean and at 0 K; the search lets the outer 3 to 4 Å of each crystal mix, which for a reactive metal can take up most or all of the contact, as that may be only 11 Å thick", "the search is short and can miss the lowest arrangement, and the barriers have no image lowering or band bending", "the k-mesh is shifted to leave out the zone's centre, so states at a band's very edge aren't sampled; a negative barrier means that the Fermi level lies in the band, and its size is rough", "VASP supplied the band edges' small steps from the k-mesh to the true extrema, and the spin–orbit shift", "each face has one terminating atom for each of its outer atoms, and the search favoured arrangements that keep that layer on it under the contact"], "caution": "Some of these results are doubtful; see the notes after them.", "electron_barrier_eV": 4.62, "hole_barrier_eV": 0.67, "hse06_band_gap_eV": 5.3, "interface_energy_J_per_m2": 0.24, "interface_energy_with_no_reservoir_J_per_m2": 0.54, "values_are": "means over the cells", "cells_without_a_result": 0, "barrier_standard_error_eV": 0.1, "barrier_standard_error_is": "from the 0.14 eV by which such a contact's cells usually scatter", "chemical_potentials_against_the_elements_eV": {"C": 0.0, "Lu": -0.87, "Si": -0.52}, "cells": [{"contact_face": "(10-10)", "contact_strains_percent": [1.5, -7.0], "area_angstrom2": 49.4, "formula": "C198H18Lu16Si26", "electron_barrier_eV": 4.64, "hole_barrier_eV": 0.66, "interface_energy_J_per_m2": -0.07, "rough_electron_barriers_at_the_semiconductors_upper_and_lower_faces_from_the_field_in_its_middle_eV": [4.82, 4.46], "k_mesh": [4, 4, 1], "largest_force_eV_per_angstrom": 0.275, "relaxation_settled": true, "thickest_mixed_layer_angstrom": 0.0, "contact_atoms": 42, "contact_atoms_over_3.6_angstrom_from_the_semiconductors": 42, "structure_from_the_learned_potential": {"lattice_angstrom": [[7.553, 0.0, 0.0], [-3.777, 6.541, 0.0], [-3.433, 0.164, 42.85]], "species": ["Si", "Si", "Si", "Si", "Lu", "Lu", "Lu", "Lu", "Si", "Si", "H", "H", "H", "H", "H", "H", "H", "H", "H", "C", "C", "C", "C", "C", "C", "C", "C", "C", "C", "C", "C", "C", "C", "C", "C", "C", "C", "C", "C", "C", "C", "C", "C", "C", "C", "C", "C", "C", "C", "C", "C", "C", "C", "C", "C", "C", "C", "C", "C", "C", "C", "C", "C", "C", "C", "C", "C", "C", "C", "C", "C", "C", "C", "C", "C", "C", "C", "C", "C", "C", "C", "C", "C", "C", "C", "C", "C", "C", "C", "C", "C", "C", "C", "C", "C", "C", "C", "C", "C", "C", "C", "C", "C", "C", "C", "C", "C", "C", "C", "C", "C", "C", "C", "C", "C", "C", "C", "C", "C", "C", "C", "C", "C", "C", "C", "C", "C", "C", "C", "C", "C", "C", "C", "C", "C", "C", "C", "C", "C", "C", "C", "C", "C", "C", "C", "C", "C", "C", "C", "C", "C", "C", "C", "C", "C", "C", "C", "C", "C", "C", "C", "C", "C", "C", "C", "C", "C", "C", "C", "C", "C", "C", "C", "C", "C", "C", "C", "C", "C", "C", "C", "C", "C", "C", "C", "C", "C", "C", "C", "C", "C", "C", "C", "C", "C", "C", "C", "C", "C", "C", "C", "C", "C", "C", "C", "C", "C", "C", "C", "C", "C", "C", "C", "C", "C", "C", "C", "H", "H", "H", "H", "H", "H", "H", "H", "H", "Si", "Si", "Si", "Si", "Lu", "Lu", "Lu", "Lu", "Si", "Si", "Si", "Si", "Si", "Si", "Lu", "Lu", "Si", "Si", "Si", "Si", "Lu", "Lu", "Lu", "Lu", "Si", "Si", "Si", "Si", "Si", "Si", "Lu", "Lu"], "cartesian_positions_angstrom": [[-0.811, 3.914, -16.496], [1.157, 0.689, -16.802], [4.726, 2.748, -16.594], [2.857, 6.03, -16.425], [0.076, 6.579, -16.446], [1.944, 3.347, -16.442], [4.812, 4.971, -14.805], [6.696, 1.712, -14.806], [1.864, 1.092, -14.531], [3.919, 2.285, -14.413], [6.284, 2.191, -11.6], [2.52, 4.362, -11.604], [-2.526, 4.359, -11.605], [1.256, 2.19, -11.603], [5.026, 0.015, -11.604], [3.76, 2.178, -11.597], [-0.002, 0.005, -11.603], [2.508, 0.008, -11.602], [-0.002, 4.372, -11.601], [2.508, 4.364, -10.502], [-1.269, 2.184, -10.494], [1.247, 2.189, -10.502], [5.025, 0.009, -10.502], [2.507, 0.005, -10.501], [3.765, 2.184, -10.498], [-2.527, 4.366, -10.499], [-0.008, 0.006, -10.499], [-0.008, 4.367, -10.5], [3.765, 0.731, -10.016], [-1.267, 5.093, -10.019], [2.507, 2.911, -10.016], [5.025, 2.912, -10.02], [6.285, 0.729, -10.018], [1.251, 5.096, -10.023], [3.766, 5.092, -10.023], [-0.011, 2.914, -10.018], [1.251, 0.735, -10.018], [-1.271, 5.092, -8.473], [2.506, 2.914, -8.47], [3.764, 0.734, -8.47], [6.284, 0.736, -8.471], [5.026, 2.911, -8.473], [1.248, 5.097, -8.476], [1.249, 0.734, -8.471], [3.767, 5.094, -8.475], [-0.012, 2.915, -8.471], [3.768, 3.64, -7.958], [2.507, 1.461, -7.955], [5.024, 1.459, -7.956], [2.508, 5.822, -7.96], [-2.528, 5.821, -7.958], [-0.012, 5.821, -7.96], [1.247, 3.643, -7.958], [-1.272, 3.64, -7.958], [-0.01, 1.462, -7.956], [3.772, 3.636, -6.418], [2.513, 1.457, -6.417], [5.031, 1.456, -6.417], [1.255, 3.637, -6.417], [2.514, 5.817, -6.419], [-1.26, 3.636, -6.419], [-2.522, 5.816, -6.418], [-0.008, 5.817, -6.419], [-0.004, 1.456, -6.416], [3.771, 2.183, -5.905], [-0.003, 4.364, -5.905], [3.772, 6.544, -5.905], [5.03, 0.001, -5.904], [5.032, 4.362, -5.906], [1.254, 2.184, -5.905], [2.513, 4.364, -5.906], [2.511, 0.005, -5.905], [-1.264, 2.183, -5.904], [3.774, 2.181, -4.364], [0.0, 0.0, -4.364], [-0.002, 4.363, -4.364], [5.035, 0.0, -4.363], [2.517, 4.362, -4.367], [2.519, 0.001, -4.365], [-1.26, 2.182, -4.364], [1.256, 2.181, -4.364], [-2.519, 4.36, -4.364], [5.034, 2.907, -3.851], [3.775, 5.087, -3.85], [6.293, 0.728, -3.851], [-0.002, 2.909, -3.85], [-1.263, 5.09, -3.851], [1.26, 0.728, -3.85], [2.515, 2.91, -3.852], [1.259, 5.088, -3.852], [3.777, 0.728, -3.85], [5.036, 2.907, -2.313], [3.777, 5.088, -2.313], [6.294, 0.727, -2.313], [0.0, 2.907, -2.313], [-1.259, 5.088, -2.313], [1.259, 0.727, -2.313], [2.518, 2.907, -2.313], [1.259, 5.088, -2.313], [3.777, 0.727, -2.313], [-1.259, 3.634, -1.799], [-2.518, 5.814, -1.799], [0.0, 1.454, -1.799], [1.259, 3.634, -1.799], [0.0, 5.814, -1.799], [2.518, 1.454, -1.799], [3.777, 3.634, -1.799], [2.518, 5.814, -1.799], [5.036, 1.454, -1.799], [-1.259, 3.634, -0.257], [-2.518, 5.814, -0.257], [0.0, 1.454, -0.257], [1.259, 3.634, -0.257], [0.0, 5.814, -0.257], [2.518, 1.454, -0.257], [3.777, 3.634, -0.257], [2.518, 5.814, -0.257], [5.036, 1.454, -0.257], [0.0, 4.361, 0.257], [-1.259, 6.541, 0.257], [1.259, 2.18, 0.257], [2.518, 4.361, 0.257], [1.259, 6.541, 0.257], [3.777, 2.18, 0.257], [5.036, 4.361, 0.257], [0.0, 0.0, 0.257], [-1.259, 2.18, 0.257], [0.0, 4.361, 1.799], [-1.259, 6.541, 1.799], [1.259, 2.18, 1.799], [2.518, 4.361, 1.799], [1.259, 6.541, 1.799], [3.777, 2.18, 1.799], [5.036, 4.361, 1.799], [0.0, 0.0, 1.799], [-1.259, 2.18, 1.799], [1.259, 5.088, 2.313], [3.777, 0.727, 2.313], [2.518, 2.907, 2.313], [3.777, 5.088, 2.313], [6.294, 0.727, 2.313], [5.036, 2.907, 2.313], [-1.259, 5.088, 2.313], [1.259, 0.727, 2.313], [0.0, 2.907, 2.313], [1.258, 5.089, 3.848], [3.779, 0.728, 3.851], [2.52, 2.908, 3.853], [3.778, 5.089, 3.853], [6.296, 0.726, 3.852], [5.036, 2.908, 3.85], [-1.257, 5.087, 3.851], [1.257, 0.726, 3.851], [0.002, 2.907, 3.85], [2.517, 1.451, 4.362], [0.001, 5.816, 4.367], [3.779, 3.635, 4.366], [-2.515, 5.815, 4.365], [-1.257, 3.633, 4.364], [1.258, 3.636, 4.366], [2.516, 5.814, 4.364], [0.001, 1.454, 4.364], [5.038, 1.455, 4.363], [-2.514, 5.814, 5.906], [2.521, 1.454, 5.904], [0.002, 5.815, 5.907], [1.261, 3.636, 5.905], [0.004, 1.454, 5.905], [-1.256, 3.636, 5.905], [2.519, 5.813, 5.904], [3.78, 3.636, 5.906], [5.036, 1.455, 5.904], [0.002, -0.001, 6.419], [-1.257, 6.542, 6.418], [5.038, 0.001, 6.418], [1.263, 2.182, 6.418], [0.003, 4.361, 6.42], [-1.256, 2.18, 6.42], [-2.516, 4.361, 6.42], [2.52, 4.36, 6.417], [3.778, 2.183, 6.416], [0.003, -0.001, 7.96], [1.264, 6.541, 7.958], [-1.254, 2.179, 7.962], [2.522, 0.001, 7.958], [1.263, 2.178, 7.959], [5.039, 4.36, 7.96], [3.78, 2.178, 7.956], [0.004, 4.359, 7.96], [2.523, 4.361, 7.957], [3.781, 5.087, 8.474], [3.781, 0.726, 8.473], [1.262, 0.725, 8.474], [1.263, 5.087, 8.473], [6.299, 0.725, 8.472], [0.006, 2.906, 8.476], [-1.254, 5.087, 8.475], [5.039, 2.905, 8.474], [2.522, 2.907, 8.471], [3.78, 5.086, 10.018], [3.78, 0.723, 10.018], [1.264, 5.086, 10.019], [6.298, 0.727, 10.016], [1.264, 0.726, 10.021], [0.003, 2.905, 10.023], [-1.255, 5.087, 10.024], [2.52, 2.908, 10.017], [5.041, 2.905, 10.022], [-2.516, 5.813, 10.499], [5.037, 1.45, 10.498], [2.522, 5.815, 10.498], [2.523, 1.454, 10.502], [1.262, 3.633, 10.501], [-1.254, 3.634, 10.503], [3.779, 3.631, 10.5], [0.004, 1.451, 10.5], [0.005, 5.813, 10.501], [2.528, 5.818, 11.598], [5.034, 1.445, 11.597], [2.518, 1.448, 11.603], [-2.518, 5.813, 11.6], [1.267, 3.628, 11.601], [3.768, 3.634, 11.599], [-1.264, 3.636, 11.608], [0.003, 1.456, 11.601], [0.009, 5.814, 11.602], [5.213, 0.816, 14.596], [3.328, 4.084, 14.598], [1.294, 2.905, 14.706], [-0.597, 6.18, 14.711], [0.447, 0.239, 14.926], [-1.436, 3.513, 14.941], [1.378, 5.139, 16.619], [3.27, 1.87, 16.62], [6.056, 1.295, 16.747], [4.169, 4.573, 16.748], [0.554, 2.48, 16.94], [-1.332, 5.758, 16.953], [4.794, 0.57, 18.652], [2.909, 3.844, 18.644], [-1.536, 3.45, 18.645], [0.347, 0.189, 18.648], [0.556, 2.487, 20.31], [-1.31, 5.771, 20.267], [6.07, 1.307, 20.562], [4.199, 4.587, 20.535], [1.408, 5.149, 20.673], [3.289, 1.891, 20.672], [-1.435, 3.533, 22.389], [0.468, 0.236, 22.39], [1.336, 2.934, 22.532], [-0.51, 6.229, 22.49], [3.373, 4.112, 22.723], [5.309, 0.869, 22.812], [-0.036, 2.147, 24.41], [-1.696, 5.546, 24.415], [1.296, 5.084, 24.417], [3.176, 1.825, 24.417]]}, "structure_relaxed_in_r2scan": {"lattice_angstrom": [[7.553, 0.0, 0.0], [-3.777, 6.541, 0.0], [-3.406, 0.181, 42.921]], "species": ["Si", "Si", "Si", "Si", "Lu", "Lu", "Lu", "Lu", "Si", "Si", "H", "H", "H", "H", "H", "H", "H", "H", "H", "C", "C", "C", "C", "C", "C", "C", "C", "C", "C", "C", "C", "C", "C", "C", "C", "C", "C", "C", "C", "C", "C", "C", "C", "C", "C", "C", "C", "C", "C", "C", "C", "C", "C", "C", "C", "C", "C", "C", "C", "C", "C", "C", "C", "C", "C", "C", "C", "C", "C", "C", "C", "C", "C", "C", "C", "C", "C", "C", "C", "C", "C", "C", "C", "C", "C", "C", "C", "C", "C", "C", "C", "C", "C", "C", "C", "C", "C", "C", "C", "C", "C", "C", "C", "C", "C", "C", "C", "C", "C", "C", "C", "C", "C", "C", "C", "C", "C", "C", "C", "C", "C", "C", "C", "C", "C", "C", "C", "C", "C", "C", "C", "C", "C", "C", "C", "C", "C", "C", "C", "C", "C", "C", "C", "C", "C", "C", "C", "C", "C", "C", "C", "C", "C", "C", "C", "C", "C", "C", "C", "C", "C", "C", "C", "C", "C", "C", "C", "C", "C", "C", "C", "C", "C", "C", "C", "C", "C", "C", "C", "C", "C", "C", "C", "C", "C", "C", "C", "C", "C", "C", "C", "C", "C", "C", "C", "C", "C", "C", "C", "C", "C", "C", "C", "C", "C", "C", "C", "C", "C", "C", "C", "C", "C", "C", "C", "C", "C", "H", "H", "H", "H", "H", "H", "H", "H", "H", "Si", "Si", "Si", "Si", "Lu", "Lu", "Lu", "Lu", "Si", "Si", "Si", "Si", "Si", "Si", "Lu", "Lu", "Si", "Si", "Si", "Si", "Lu", "Lu", "Lu", "Lu", "Si", "Si", "Si", "Si", "Si", "Si", "Lu", "Lu"], "cartesian_positions_angstrom": [[-0.785, 3.934, -16.517], [1.13, 0.679, -16.831], [4.761, 2.763, -16.591], [2.855, 6.024, -16.434], [0.08, 6.63, -16.421], [1.964, 3.321, -16.431], [4.804, 4.972, -14.84], [6.696, 1.715, -14.831], [1.833, 1.094, -14.519], [3.922, 2.268, -14.438], [6.286, 2.177, -11.62], [2.516, 4.354, -11.62], [-2.518, 4.356, -11.622], [1.259, 2.178, -11.615], [5.033, 0.0, -11.619], [3.776, 2.181, -11.611], [0.004, -0.001, -11.62], [2.516, 0.001, -11.617], [0.001, 4.361, -11.622], [2.521, 4.358, -10.516], [-1.256, 2.179, -10.511], [1.261, 2.179, -10.512], [5.037, 0.001, -10.515], [2.518, -0.0, -10.514], [3.777, 2.176, -10.51], [-2.513, 4.36, -10.513], [0.006, -0.001, -10.514], [0.003, 4.358, -10.517], [3.776, 0.724, -10.024], [-1.255, 5.087, -10.03], [2.519, 2.904, -10.025], [5.036, 2.906, -10.029], [6.299, 0.724, -10.027], [1.262, 5.087, -10.032], [3.78, 5.086, -10.032], [0.003, 2.906, -10.026], [1.262, 0.727, -10.024], [-1.259, 5.085, -8.481], [2.517, 2.907, -8.48], [3.779, 0.722, -8.477], [6.295, 0.726, -8.476], [5.038, 2.906, -8.478], [1.262, 5.088, -8.482], [1.263, 0.727, -8.478], [3.78, 5.082, -8.482], [0.003, 2.904, -8.476], [3.778, 3.631, -7.966], [2.521, 1.454, -7.964], [5.036, 1.452, -7.963], [2.523, 5.811, -7.97], [-2.518, 5.813, -7.969], [0.001, 5.81, -7.966], [1.261, 3.635, -7.967], [-1.255, 3.632, -7.964], [0.003, 1.45, -7.965], [3.775, 3.634, -6.425], [2.519, 1.456, -6.421], [5.038, 1.449, -6.421], [1.26, 3.63, -6.426], [2.519, 5.815, -6.428], [-1.257, 3.634, -6.422], [-2.516, 5.809, -6.426], [-0.002, 5.814, -6.425], [-0.002, 1.454, -6.421], [3.781, 2.181, -5.911], [0.003, 4.361, -5.912], [3.779, 6.539, -5.914], [5.035, -0.005, -5.911], [5.036, 4.357, -5.91], [1.257, 2.179, -5.906], [2.516, 4.362, -5.91], [2.516, -0.0, -5.912], [-1.261, 2.182, -5.908], [3.773, 2.182, -4.369], [-0.002, 0.001, -4.372], [-0.001, 4.364, -4.369], [5.035, -0.002, -4.368], [2.519, 4.362, -4.366], [2.519, 0.001, -4.37], [-1.257, 2.18, -4.366], [1.258, 2.177, -4.364], [-2.519, 4.359, -4.368], [5.034, 2.905, -3.855], [3.778, 5.091, -3.854], [6.293, 0.726, -3.854], [0.001, 2.91, -3.854], [-1.261, 5.09, -3.855], [1.258, 0.723, -3.856], [2.515, 2.908, -3.853], [1.259, 5.086, -3.852], [3.776, 0.728, -3.854], [5.036, 2.907, -2.313], [3.777, 5.088, -2.313], [6.294, 0.727, -2.313], [0.0, 2.907, -2.313], [-1.259, 5.088, -2.313], [1.259, 0.727, -2.313], [2.518, 2.907, -2.313], [1.259, 5.088, -2.313], [3.777, 0.727, -2.313], [-1.259, 3.634, -1.799], [-2.518, 5.814, -1.799], [0.0, 1.454, -1.799], [1.259, 3.634, -1.799], [0.0, 5.814, -1.799], [2.518, 1.454, -1.799], [3.777, 3.634, -1.799], [2.518, 5.814, -1.799], [5.036, 1.454, -1.799], [-1.259, 3.634, -0.257], [-2.518, 5.814, -0.257], [0.0, 1.454, -0.257], [1.259, 3.634, -0.257], [0.0, 5.814, -0.257], [2.518, 1.454, -0.257], [3.777, 3.634, -0.257], [2.518, 5.814, -0.257], [5.036, 1.454, -0.257], [0.0, 4.361, 0.257], [-1.259, 6.541, 0.257], [1.259, 2.18, 0.257], [2.518, 4.361, 0.257], [1.259, 6.541, 0.257], [3.777, 2.18, 0.257], [5.036, 4.361, 0.257], [0.0, 0.0, 0.257], [-1.259, 2.18, 0.257], [0.0, 4.361, 1.799], [-1.259, 6.541, 1.799], [1.259, 2.18, 1.799], [2.518, 4.361, 1.799], [1.259, 6.541, 1.799], [3.777, 2.18, 1.799], [5.036, 4.361, 1.799], [0.0, 0.0, 1.799], [-1.259, 2.18, 1.799], [1.259, 5.088, 2.313], [3.777, 0.727, 2.313], [2.518, 2.907, 2.313], [3.777, 5.088, 2.313], [6.294, 0.727, 2.313], [5.036, 2.907, 2.313], [-1.259, 5.088, 2.313], [1.259, 0.727, 2.313], [0.0, 2.907, 2.313], [1.256, 5.086, 3.858], [3.777, 0.724, 3.854], [2.517, 2.908, 3.852], [3.777, 5.088, 3.852], [6.295, 0.726, 3.853], [5.035, 2.907, 3.854], [-1.257, 5.088, 3.855], [1.257, 0.725, 3.854], [0.001, 2.907, 3.855], [2.518, 1.455, 4.363], [-0.001, 5.815, 4.371], [3.776, 3.634, 4.367], [-2.518, 5.812, 4.369], [-1.259, 3.633, 4.366], [1.259, 3.632, 4.369], [2.518, 5.813, 4.366], [-0.001, 1.454, 4.373], [5.035, 1.453, 4.37], [-2.523, 5.815, 5.911], [2.516, 1.452, 5.904], [0.0, 5.816, 5.914], [1.258, 3.632, 5.911], [0.0, 1.453, 5.915], [-1.259, 3.629, 5.908], [2.52, 5.813, 5.908], [3.776, 3.635, 5.91], [5.035, 1.454, 5.912], [-0.002, 0.001, 6.426], [-1.262, 6.542, 6.424], [5.037, 0.0, 6.42], [1.26, 2.178, 6.426], [-0.003, 4.36, 6.421], [-1.26, 2.178, 6.424], [-2.515, 4.36, 6.423], [2.516, 4.36, 6.425], [3.774, 2.18, 6.424], [-0.001, -0.0, 7.966], [1.254, 6.538, 7.961], [-1.259, 2.182, 7.966], [2.52, -0.003, 7.967], [1.257, 2.179, 7.969], [5.035, 4.36, 7.966], [3.776, 2.182, 7.968], [-0.002, 4.364, 7.965], [2.518, 4.361, 7.966], [3.776, 5.087, 8.481], [3.776, 0.729, 8.479], [1.26, 0.724, 8.481], [1.26, 5.086, 8.478], [6.29, 0.726, 8.476], [-0.002, 2.91, 8.478], [-1.263, 5.086, 8.481], [5.036, 2.907, 8.479], [2.517, 2.908, 8.477], [3.773, 5.088, 10.029], [3.774, 0.728, 10.026], [1.26, 5.089, 10.025], [6.293, 0.728, 10.026], [1.26, 0.729, 10.029], [-0.004, 2.908, 10.027], [-1.259, 5.086, 10.029], [2.517, 2.907, 10.024], [5.038, 2.906, 10.027], [-2.519, 5.815, 10.512], [5.033, 1.454, 10.511], [2.516, 5.817, 10.52], [2.518, 1.455, 10.518], [1.257, 3.634, 10.508], [-1.26, 3.634, 10.518], [3.777, 3.632, 10.508], [-0.001, 1.454, 10.514], [0.001, 5.815, 10.512], [2.511, 5.817, 11.624], [5.036, 1.459, 11.613], [2.525, 1.456, 11.621], [-2.511, 5.806, 11.617], [1.254, 3.639, 11.611], [3.785, 3.629, 11.61], [-1.253, 3.635, 11.625], [-0.004, 1.459, 11.618], [0.003, 5.812, 11.615], [5.209, 0.82, 14.615], [3.322, 4.092, 14.61], [1.3, 2.908, 14.684], [-0.591, 6.177, 14.685], [0.461, 0.242, 14.939], [-1.427, 3.513, 14.94], [1.412, 5.154, 16.595], [3.302, 1.884, 16.596], [6.1, 1.295, 16.742], [4.212, 4.569, 16.738], [0.552, 2.504, 16.953], [-1.333, 5.776, 16.958], [4.839, 0.599, 18.652], [2.956, 3.875, 18.646], [-1.555, 3.44, 18.67], [0.338, 0.168, 18.674], [0.544, 2.494, 20.35], [-1.343, 5.768, 20.353], [6.084, 1.292, 20.581], [4.191, 4.56, 20.58], [1.407, 5.149, 20.73], [3.299, 1.88, 20.725], [-1.433, 3.523, 22.407], [0.464, 0.233, 22.417], [1.352, 2.916, 22.549], [-0.528, 6.198, 22.554], [3.364, 4.12, 22.772], [5.262, 0.852, 22.796], [0.077, 2.226, 24.463], [-1.729, 5.544, 24.483], [1.255, 5.061, 24.472], [3.151, 1.812, 24.471]]}}, {"contact_face": "(0001)", "contact_strains_percent": [3.3, 3.3], "area_angstrom2": 38.4, "formula": "C140H14Lu12Si15", "electron_barrier_eV": 4.61, "hole_barrier_eV": 0.69, "interface_energy_J_per_m2": 0.55, "k_mesh": [6, 6, 1], "largest_force_eV_per_angstrom": 0.301, "relaxation_settled": true, "thickest_mixed_layer_angstrom": 0.0, "contact_atoms": 27, "contact_atoms_over_3.6_angstrom_from_the_semiconductors": 27, "structure_from_the_learned_potential": {"lattice_angstrom": [[-1.259, 6.541, 0.0], [-5.035, -4.361, 0.0], [-1.317, -2.23, 38.71]], "species": ["Si", "Si", "Si", "Si", "Si", "Lu", "Lu", "Lu", "H", "H", "H", "H", "H", "H", "H", "C", "C", "C", "C", "C", "C", "C", "C", "C", "C", "C", "C", "C", "C", "C", "C", "C", "C", "C", "C", "C", "C", "C", "C", "C", "C", "C", "C", "C", "C", "C", "C", "C", "C", "C", "C", "C", "C", "C", "C", "C", "C", "C", "C", "C", "C", "C", "C", "C", "C", "C", "C", "C", "C", "C", "C", "C", "C", "C", "C", "C", "C", "C", "C", "C", "C", "C", "C", "C", "C", "C", "C", "C", "C", "C", "C", "C", "C", "C", "C", "C", "C", "C", "C", "C", "C", "C", "C", "C", "C", "C", "C", "C", "C", "C", "C", "C", "C", "C", "C", "C", "C", "C", "C", "C", "C", "C", "C", "C", "C", "C", "C", "C", "C", "C", "C", "C", "C", "C", "C", "C", "C", "C", "C", "C", "C", "C", "C", "C", "C", "C", "C", "C", "C", "C", "C", "C", "C", "C", "C", "H", "H", "H", "H", "H", "H", "H", "Lu", "Lu", "Lu", "Si", "Si", "Si", "Si", "Si", "Lu", "Lu", "Lu", "Si", "Si", "Si", "Si", "Si", "Lu", "Lu", "Lu"], "cartesian_positions_angstrom": [[-1.233, 3.698, -16.509], [-4.113, -1.738, -16.518], [-2.512, 0.06, -16.504], [-1.414, 6.1, -16.481], [-3.236, 2.358, -16.481], [-0.881, 1.545, -14.628], [-3.292, 4.47, -14.629], [-4.589, 0.718, -14.626], [-2.511, 4.361, -11.595], [-2.509, 0.004, -11.598], [-3.775, 2.177, -11.595], [-5.02, -0.001, -11.596], [-1.246, 2.174, -11.597], [-3.77, -2.19, -11.594], [-6.278, 2.183, -11.596], [-2.507, -0.003, -10.493], [-2.51, 4.358, -10.487], [-3.766, 2.177, -10.49], [-5.025, -0.001, -10.489], [-3.767, -2.184, -10.489], [-1.248, 2.176, -10.489], [-5.024, -4.363, -10.491], [-1.249, 5.086, -10.01], [-2.506, 2.903, -10.011], [-5.025, -1.456, -10.011], [-5.024, 2.904, -10.009], [-2.508, -1.456, -10.008], [-3.765, 0.723, -10.01], [-1.247, 0.723, -10.01], [-5.023, 2.904, -8.462], [-2.509, 2.904, -8.463], [-1.252, 5.084, -8.462], [-3.767, 0.724, -8.461], [-5.028, -1.455, -8.461], [-1.25, 0.723, -8.462], [-2.509, -1.456, -8.462], [-1.251, 3.631, -7.95], [-3.765, 3.632, -7.948], [-3.768, -0.732, -7.949], [-2.508, 1.452, -7.949], [-1.251, -0.73, -7.95], [-5.028, 1.45, -7.948], [-5.025, -2.91, -7.95], [-3.766, 3.633, -6.41], [-2.509, 1.452, -6.41], [-1.25, 3.629, -6.412], [-5.027, 1.448, -6.408], [-3.764, -0.73, -6.409], [-1.25, -0.731, -6.412], [-5.026, -2.91, -6.409], [-5.027, -4.366, -5.898], [-2.506, 4.357, -5.9], [-3.766, -2.184, -5.898], [-5.026, -0.007, -5.9], [-1.249, 2.177, -5.898], [-3.768, 2.178, -5.901], [-2.506, -0.002, -5.899], [-5.03, -4.364, -4.358], [-2.512, 4.359, -4.362], [-1.256, 2.18, -4.359], [-3.772, -2.182, -4.357], [-3.773, 2.18, -4.361], [-5.032, -0.004, -4.36], [-2.511, -0.002, -4.36], [-5.032, -1.458, -3.849], [-1.253, 5.084, -3.85], [-3.772, 0.724, -3.853], [-5.031, 2.905, -3.849], [-1.252, 0.726, -3.85], [-2.514, 2.906, -3.85], [-2.51, -1.456, -3.85], [-5.036, -1.454, -2.313], [-1.259, 5.088, -2.313], [-3.777, 0.727, -2.313], [-5.036, 2.907, -2.313], [-1.259, 0.727, -2.313], [-2.518, 2.907, -2.313], [-2.518, -1.454, -2.313], [-3.777, -0.727, -1.799], [-5.036, 1.454, -1.799], [-2.518, 1.454, -1.799], [-3.777, 3.634, -1.799], [-5.036, -2.907, -1.799], [-1.259, 3.634, -1.799], [-1.259, -0.727, -1.799], [-3.777, -0.727, -0.257], [-5.036, 1.454, -0.257], [-2.518, 1.454, -0.257], [-3.777, 3.634, -0.257], [-5.036, -2.907, -0.257], [-1.259, 3.634, -0.257], [-1.259, -0.727, -0.257], [-2.518, 0.0, 0.257], [-3.777, 2.18, 0.257], [-1.259, 2.18, 0.257], [-2.518, 4.361, 0.257], [-3.777, -2.18, 0.257], [-5.036, 0.0, 0.257], [-1.259, 6.541, 0.257], [-2.518, 0.0, 1.799], [-3.777, 2.18, 1.799], [-1.259, 2.18, 1.799], [-2.518, 4.361, 1.799], [-3.777, -2.18, 1.799], [-5.036, 0.0, 1.799], [-1.259, 6.541, 1.799], [-1.259, 0.727, 2.313], [-2.518, 2.907, 2.313], [-5.036, -1.454, 2.313], [-1.259, 5.088, 2.313], [-2.518, -1.454, 2.313], [-3.777, 0.727, 2.313], [-5.036, 2.907, 2.313], [-1.257, 0.727, 3.851], [-2.517, 2.907, 3.85], [-5.035, -1.453, 3.85], [-1.258, 5.087, 3.85], [-2.517, -1.454, 3.85], [-3.774, 0.727, 3.851], [-5.033, 2.907, 3.85], [-2.515, 1.454, 4.366], [-3.775, -0.728, 4.366], [-5.034, 1.452, 4.365], [-5.033, -2.907, 4.365], [-1.258, -0.727, 4.365], [-3.775, 3.634, 4.368], [-1.259, 3.634, 4.368], [-2.52, 1.455, 5.907], [-5.042, 1.452, 5.908], [-3.779, -0.73, 5.908], [-1.263, -0.728, 5.908], [-5.037, -2.908, 5.907], [-3.778, 3.632, 5.909], [-1.26, 3.631, 5.909], [-2.521, 0.001, 6.421], [-5.037, -0.002, 6.424], [-1.264, 6.541, 6.423], [-1.26, 2.178, 6.424], [-3.781, 2.178, 6.422], [-2.52, 4.359, 6.423], [-3.778, -2.184, 6.424], [-2.519, 0.0, 7.966], [-5.035, -0.003, 7.97], [-1.262, 6.54, 7.968], [-3.779, 2.178, 7.969], [-1.263, 2.18, 7.969], [-2.518, 4.361, 7.97], [-3.779, -2.178, 7.972], [-3.777, 0.725, 8.45], [-5.04, -1.456, 8.452], [-1.261, 0.727, 8.452], [-2.518, -1.452, 8.449], [-5.038, 2.907, 8.447], [-1.258, 5.086, 8.452], [-2.521, 2.906, 8.451], [-3.774, 0.729, 9.556], [-5.039, -1.452, 9.561], [-1.263, 0.728, 9.558], [-1.259, 5.083, 9.557], [-2.512, -1.448, 9.557], [-5.033, 2.901, 9.556], [-2.521, 2.908, 9.557], [-0.87, 2.851, 12.571], [-4.614, 2.248, 12.574], [-2.207, -0.685, 12.574], [-4.559, 0.132, 14.416], [-2.728, 3.876, 14.417], [-2.552, 1.471, 14.444], [-0.396, 0.393, 14.454], [-3.829, -2.166, 14.448], [-0.883, 2.928, 16.374], [-4.583, 2.208, 16.377], [-2.212, -0.726, 16.377], [-4.252, 0.017, 18.322], [-1.362, 5.42, 18.325], [-2.968, 3.656, 18.324], [-4.049, -2.37, 18.325], [-2.273, 1.365, 18.325], [-0.882, 2.929, 20.275], [-4.583, 2.209, 20.271], [-2.214, -0.729, 20.271]]}, "structure_relaxed_in_r2scan": {"lattice_angstrom": [[-1.259, 6.541, 0.0], [-5.035, -4.361, 0.0], [-1.309, -2.224, 40.016]], "species": ["Si", "Si", "Si", "Si", "Si", "Lu", "Lu", "Lu", "H", "H", "H", "H", "H", "H", "H", "C", "C", "C", "C", "C", "C", "C", "C", "C", "C", "C", "C", "C", "C", "C", "C", "C", "C", "C", "C", "C", "C", "C", "C", "C", "C", "C", "C", "C", "C", "C", "C", "C", "C", "C", "C", "C", "C", "C", "C", "C", "C", "C", "C", "C", "C", "C", "C", "C", "C", "C", "C", "C", "C", "C", "C", "C", "C", "C", "C", "C", "C", "C", "C", "C", "C", "C", "C", "C", "C", "C", "C", "C", "C", "C", "C", "C", "C", "C", "C", "C", "C", "C", "C", "C", "C", "C", "C", "C", "C", "C", "C", "C", "C", "C", "C", "C", "C", "C", "C", "C", "C", "C", "C", "C", "C", "C", "C", "C", "C", "C", "C", "C", "C", "C", "C", "C", "C", "C", "C", "C", "C", "C", "C", "C", "C", "C", "C", "C", "C", "C", "C", "C", "C", "C", "C", "C", "C", "C", "C", "H", "H", "H", "H", "H", "H", "H", "Lu", "Lu", "Lu", "Si", "Si", "Si", "Si", "Si", "Lu", "Lu", "Lu", "Si", "Si", "Si", "Si", "Si", "Lu", "Lu", "Lu"], "cartesian_positions_angstrom": [[-1.242, 3.685, -17.17], [-4.115, -1.781, -17.126], [-2.499, 0.073, -17.156], [-1.377, 6.16, -17.061], [-3.231, 2.348, -17.046], [-1.014, 1.615, -15.269], [-3.15, 4.627, -15.208], [-4.577, 0.486, -15.207], [-2.524, 4.367, -11.612], [-2.527, 0.007, -11.615], [-3.782, 2.18, -11.617], [-5.044, 0.001, -11.614], [-1.267, 2.186, -11.612], [-3.784, -2.175, -11.615], [-6.305, 2.183, -11.622], [-2.526, 0.006, -10.512], [-2.526, 4.366, -10.509], [-3.784, 2.184, -10.512], [-5.047, 0.002, -10.511], [-3.784, -2.179, -10.512], [-1.267, 2.184, -10.509], [-5.045, -4.357, -10.518], [-1.268, 5.094, -10.026], [-2.526, 2.912, -10.027], [-5.042, -1.452, -10.025], [-5.045, 2.908, -10.029], [-2.527, -1.448, -10.028], [-3.788, 0.729, -10.029], [-1.266, 0.73, -10.027], [-5.041, 2.913, -8.48], [-2.524, 2.91, -8.48], [-1.264, 5.088, -8.479], [-3.783, 0.731, -8.478], [-5.039, -1.453, -8.478], [-1.27, 0.727, -8.479], [-2.523, -1.455, -8.481], [-1.264, 3.634, -7.967], [-3.781, 3.635, -7.962], [-3.78, -0.725, -7.967], [-2.524, 1.459, -7.959], [-1.265, -0.727, -7.966], [-5.044, 1.459, -7.966], [-5.046, -2.907, -7.967], [-3.783, 3.634, -6.419], [-2.521, 1.453, -6.418], [-1.259, 3.637, -6.425], [-5.037, 1.453, -6.424], [-3.778, -0.725, -6.425], [-1.262, -0.727, -6.424], [-5.041, -2.907, -6.424], [-5.038, -4.362, -5.911], [-2.521, 4.36, -5.91], [-3.783, -2.178, -5.909], [-5.035, 0.001, -5.909], [-1.264, 2.184, -5.908], [-3.781, 2.18, -5.909], [-2.52, -0.0, -5.909], [-5.037, -4.362, -4.37], [-2.52, 4.361, -4.368], [-1.26, 2.182, -4.367], [-3.78, -2.181, -4.368], [-3.778, 2.184, -4.369], [-5.039, -0.001, -4.369], [-2.517, 0.0, -4.368], [-5.038, -1.453, -3.852], [-1.261, 5.088, -3.853], [-3.779, 0.728, -3.856], [-5.038, 2.907, -3.852], [-1.259, 0.728, -3.853], [-2.52, 2.908, -3.852], [-2.521, -1.454, -3.854], [-5.036, -1.454, -2.313], [-1.259, 5.088, -2.313], [-3.777, 0.727, -2.313], [-5.036, 2.907, -2.313], [-1.259, 0.727, -2.313], [-2.518, 2.907, -2.313], [-2.518, -1.454, -2.313], [-3.777, -0.727, -1.799], [-5.036, 1.454, -1.799], [-2.518, 1.454, -1.799], [-3.777, 3.634, -1.799], [-5.036, -2.907, -1.799], [-1.259, 3.634, -1.799], [-1.259, -0.727, -1.799], [-3.777, -0.727, -0.257], [-5.036, 1.454, -0.257], [-2.518, 1.454, -0.257], [-3.777, 3.634, -0.257], [-5.036, -2.907, -0.257], [-1.259, 3.634, -0.257], [-1.259, -0.727, -0.257], [-2.518, 0.0, 0.257], [-3.777, 2.18, 0.257], [-1.259, 2.18, 0.257], [-2.518, 4.361, 0.257], [-3.777, -2.18, 0.257], [-5.036, 0.0, 0.257], [-1.259, 6.541, 0.257], [-2.518, 0.0, 1.799], [-3.777, 2.18, 1.799], [-1.259, 2.18, 1.799], [-2.518, 4.361, 1.799], [-3.777, -2.18, 1.799], [-5.036, 0.0, 1.799], [-1.259, 6.541, 1.799], [-1.259, 0.727, 2.313], [-2.518, 2.907, 2.313], [-5.036, -1.454, 2.313], [-1.259, 5.088, 2.313], [-2.518, -1.454, 2.313], [-3.777, 0.727, 2.313], [-5.036, 2.907, 2.313], [-1.264, 0.726, 3.855], [-2.523, 2.906, 3.855], [-5.042, -1.454, 3.855], [-1.264, 5.086, 3.854], [-2.522, -1.454, 3.855], [-3.781, 0.723, 3.854], [-5.041, 2.905, 3.855], [-2.523, 1.452, 4.369], [-3.781, -0.73, 4.37], [-5.039, 1.45, 4.367], [-5.039, -2.908, 4.369], [-1.262, -0.728, 4.368], [-3.782, 3.633, 4.368], [-1.264, 3.634, 4.369], [-2.522, 1.453, 5.911], [-5.04, 1.451, 5.909], [-3.782, -0.73, 5.912], [-1.261, -0.727, 5.911], [-5.042, -2.911, 5.911], [-3.778, 3.633, 5.911], [-1.264, 3.632, 5.912], [-2.521, -0.002, 6.422], [-5.04, -0.002, 6.424], [-1.261, 6.538, 6.426], [-1.263, 2.179, 6.426], [-3.782, 2.179, 6.424], [-2.52, 4.361, 6.426], [-3.781, -2.186, 6.423], [-2.523, -0.007, 7.972], [-5.041, -0.003, 7.974], [-1.266, 6.534, 7.975], [-3.784, 2.177, 7.973], [-1.266, 2.174, 7.974], [-2.525, 4.356, 7.976], [-3.783, -2.186, 7.972], [-3.78, 0.723, 8.456], [-5.042, -1.458, 8.456], [-1.265, 0.72, 8.46], [-2.525, -1.459, 8.461], [-5.043, 2.902, 8.46], [-1.265, 5.081, 8.462], [-2.524, 2.902, 8.458], [-3.778, 0.724, 9.56], [-5.039, -1.461, 9.56], [-1.264, 0.723, 9.563], [-1.266, 5.082, 9.567], [-2.526, -1.463, 9.565], [-5.043, 2.905, 9.563], [-2.524, 2.9, 9.561], [-0.852, 2.631, 13.05], [-4.462, 2.398, 13.05], [-2.313, -0.612, 13.114], [-4.538, 0.124, 14.888], [-2.686, 3.935, 14.909], [-2.551, 1.462, 15.011], [-0.388, 0.359, 14.974], [-3.807, -2.152, 14.997], [-0.88, 2.951, 16.931], [-4.576, 2.19, 16.952], [-2.204, -0.726, 16.942], [-4.251, 0.01, 18.93], [-1.353, 5.428, 18.931], [-2.996, 3.656, 18.931], [-4.104, -2.418, 18.932], [-2.314, 1.395, 18.931], [-0.881, 2.953, 20.929], [-4.577, 2.189, 20.908], [-2.203, -0.725, 20.921]]}}], "notes_on_the_results": {"notes": ["at hole barriers under 0.59 eV the Fermi level is inside r²SCAN's own valence band, whose holes may hold the barrier up", "the search could add or remove atoms at the chemical potentials given, as if from a reservoir, and the interface energy includes what that gained; had the two crystals been their only source, with pure elements left over, the same cells would give 0.54 J/m², or less if those elements reacted in turn"]}, "run_times": ["structure search with the learned potential PET-MAD, 2 runs (181 to 258 atoms): 1,083 to 1,205 s each on 16 vCPUs (Intel Xeon).", "r²SCAN relaxation in our DFT code, 2 runs (181 to 258 atoms): 502 to 537 s each on 16 vCPUs (AMD EPYC).", "r²SCAN single point in our DFT code, 2 runs (181 to 258 atoms): 461 to 747 s each on 16 vCPUs (AMD EPYC)."]}